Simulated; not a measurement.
{"formula": "C19H16ClNO", "space_group": "P-1", "property": "orbital make-up of the electronic states", "method": {"name": "r²SCAN+rVV10, with Löwdin's projections of the states", "program": "our DFT code", "known_error": "In our tests on 61 crystals, our DFT code and VASP agreed within 0.05 eV on a centre and 1 point on a share nine times in ten, but another choice of orbitals often changes a share by 10 to 60% of itself, and typically moves a centre by 0.1 eV, or by 0.3 for an early metal's d and 0.7 for a metal's p."}, "notes": ["Our DFT code projects the states on free atoms' orbitals, made orthogonal by Löwdin's method, and our own script averages over energy, so counts and shares are approximate.", "A shell's centre is the mean energy of the middle 80% of its filled states, over all its element's atoms, and its marks are the means around their 10% and 90% points. Its count includes its share of the bonds, so a formally empty shell has one too.", "Energies are from the valence-band top, and states are counted down to −12 eV. A shell may have gaps between its marks, so its centre is a mean and needn't be a level. Weight in a distant band can pull a mark far out, and the centre too.", "The shares of the highest filled and the lowest empty state are means over any states that are degenerate with them. Those within 0.3 eV can differ, since a flatter band nearby can outweigh that state.", "The rest of the states lies in shells that aren't named, such as most elements' outer s, or in no orbital, as between the atoms.", "The remaining notes are on the crystal's structure and ground state.", "In a crystal of molecules, the gap in r²SCAN+rVV10 was typically 35 to 45% narrower than by G₀W₀ in our tests."], "caution": "Some of these results are doubtful; see the notes after them.", "structure": {"cell": {"a": 7.753, "b": 8.457, "c": 11.584, "alpha": 75.48, "beta": 80.02, "gamma": 83.1}, "sites": [["C", "2i", 0.0187, 0.3346, 0.1328], ["C", "2i", 0.0421, 0.748, 0.9394], ["C", "2i", 0.0619, 0.2157, 0.9588], ["C", "2i", 0.0718, 0.0473, 0.6454], ["C", "2i", 0.1506, 0.2023, 0.6431], ["C", "2i", 0.1898, 0.3852, 0.1022], ["C", "2i", 0.217, 0.4323, 0.2856], ["C", "2i", 0.231, 0.2682, 0.9286], ["C", "2i", 0.2451, 0.4374, 0.4902], ["C", "2i", 0.2613, 0.5198, 0.3677], ["C", "2i", 0.2786, 0.5134, 0.5787], ["C", "2i", 0.2945, 0.3542, -0.0025], ["C", "2i", 0.3112, 0.6851, 0.3334], ["C", "2i", 0.323, 0.7813, 0.2137], ["C", "2i", 0.3283, 0.6703, 0.5455], ["C", "2i", 0.3433, 0.7608, 0.4243], ["C", "2i", 0.3622, 0.9423, 0.1858], ["C", "2i", 0.3833, 0.9262, 0.3925], ["C", "2i", 0.3922, 1.0164, 0.2756], ["H", "2i", 0.0113, 0.1492, 0.905], ["H", "2i", 0.0305, 0.9266, 0.4119], ["H", "2i", 0.0126, -0.0075, 0.737], ["H", "2i", 0.0671, 0.6362, 0.7898], ["H", "2i", 0.0549, 0.2852, 0.685], ["H", "2i", 0.1459, 0.3234, 0.3294], ["H", "2i", 0.171, 0.9581, 0.6148], ["H", "2i", 0.2667, 0.1764, 0.6887], ["H", "2i", 0.2705, 0.4464, 0.6719], ["H", "2i", 0.316, 0.2394, 0.8507], ["H", "2i", 0.3008, 0.7261, 0.1436], ["H", "2i", 0.3583, 0.7267, 0.6135], ["H", "2i", 0.3678, 1.0131, 0.0934], ["H", "2i", 0.4258, 0.3959, 0.9724], ["H", "2i", 0.4007, 0.9828, 0.4634], ["H", "2i", 0.4197, 0.1441, 0.2529], ["O", "2i", 0.2019, 0.2814, 0.5183], ["N", "2i", 0.2566, 0.4719, 0.1698], ["Cl", "2i", 0.2558, 0.8081, 0.9001]], "relaxed_in": "r²SCAN+rVV10", "starting_structure": "a measured one from the Crystallography Open Database"}, "values": {"filled_shells": {"C 2p": {"electrons_per_atom": 2.8, "centre_eV": -5.18, "lower_mark_eV": -9.5, "upper_mark_eV": -1.4}, "H 1s": {"electrons_per_atom": 0.7, "centre_eV": -5.98, "lower_mark_eV": -10.2, "upper_mark_eV": -3.3}, "O 2p": {"electrons_per_atom": 4.3, "centre_eV": -5.2, "lower_mark_eV": -9.7, "upper_mark_eV": -1.7}, "N 2p": {"electrons_per_atom": 3.5, "centre_eV": -3.73, "lower_mark_eV": -8.7, "upper_mark_eV": -0.6}, "Cl 3p": {"electrons_per_atom": 5.1, "centre_eV": -3.64, "lower_mark_eV": -6.8, "upper_mark_eV": -1.9}}, "shares_within_0.3_eV_of_the_valence_band_top_percent": {"C 2p": 75, "N 2p": 14, "O 2p": 7, "H 1s": 2, "Cl 3p": 1, "the rest": 2}, "shares_within_0.3_eV_of_the_conduction_band_bottom_percent": {"C 2p": 81, "N 2p": 13, "O 2p": 2, "H 1s": 1, "the rest": 4}, "shares_of_the_highest_filled_state_percent": {"C 2p": 76, "N 2p": 14, "O 2p": 6, "H 1s": 2, "Cl 3p": 1, "the rest": 2}, "shares_of_the_lowest_empty_state_percent": {"C 2p": 81, "N 2p": 12, "O 2p": 2, "H 1s": 1, "the rest": 4}}, "ground_state": {"method": "r²SCAN+rVV10", "program": "our DFT code", "energy_above_hull_meV_per_atom": 224, "magnetic_order": "none"}, "notes_on_the_results": {"notes": ["What a shell has below the lowest energy that is counted, as in the 2s bands of N, O and F, is left out, so its count can be short. That limit may run through a band here, so the marks and centres of H 1s may depend on it.", "The remaining notes are on the crystal's structure and ground state.", "Its volume ends 8% smaller than in the measured structure from which it began. The calculation leaves out thermal and zero-point expansion."]}, "run_times": {"this_property": ["Our DFT code, r²SCAN+rVV10 single point with density of states (76 atoms, 36 k-points, 280-point k-mesh for the density of states): 2.5 min on 16 vCPUs (AMD EPYC)."]}}